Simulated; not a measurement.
{"formula": "Sr2SnVO6", "space_group": "P2_1/c", "property": "electronic permittivity and Born charges", "method": {"name": "HSE06 perturbation theory, with the ions held, on the structure from r²SCAN+U (U = 1 eV on V), in its magnetic order", "program": "dft", "known_error": "In our tests of HSE06 on 15 magnetic insulators, beside four in which it gave no value or didn't finish, the electronic permittivity was typically 6% from the measured one, and no crystal's mean error was much over 10%, except in two compounds of Eu, whose values were 20 and 51% too high."}, "notes": ["The indices and the reflectance, at normal incidence, hold well below the gap and above the vibrations, and the polarisability is by Clausius and Mossotti's relation. A single permittivity is a mean over directions, and the single index and the reflectance follow from the mean electronic permittivity. The principal indices are listed lowest first, and the birefringence is their spread.", "Tensors have x along a and y in the plane of a and b, and a Born tensor is that of the atom at its site's listed position, with a row for each direction of the field. An element's sites are numbered in the structure's order.", "The structure's stability wasn't tested in HSE06.", "The values leave out spin–orbit coupling.", "The remaining notes are on the crystal's structure and ground state.", "r²SCAN+U can choose the wrong magnetic order, or give one to a crystal that really has none.", "A U can give moments to a compound with one d electron that really has none, as it does the metal SrVO₃, and VO₂, whose ions really pair."], "caution": "Some of these results are doubtful; see the notes after them.", "structure": {"cell": {"a": 5.597, "b": 5.574, "c": 9.701, "beta": 124.97}, "sites": [["Sr", "4e", 0.2533, 0.0103, 0.7509], ["Sn", "2a", 0, 0, 0], ["V", "2d", 0.5, 0, 0.5], ["O", "4e", 0.2036, 0.0047, 0.2539], ["O", "4e", 0.2735, 0.723, 0.0237], ["O", "4e", 0.2977, 0.2382, 0.0285]], "relaxed_in": "r²SCAN+U (U = 1 eV on V)", "starting_structure": "a calculated one from the Alexandria database"}, "values": {"electronic_permittivity": 4.49, "refractive_index": 2.12, "principal_refractive_indices": [2.093, 2.122, 2.138], "birefringence": 0.044, "reflectance_below_the_gap": 0.129, "electronic_polarisability_Å3_per_formula_unit": 15.9, "electronic_permittivity_tensor": [[4.57, 0, -0.01], [0, 4.5, 0], [-0.01, 0, 4.38]], "born_charges_e": [{"site": "Sr", "mean": 2.53, "tensor": [[2.6, -0.16, -0.03], [0.04, 2.52, -0.01], [0.01, 0, 2.48]]}, {"site": "Sn", "mean": 5.13, "tensor": [[5.24, -0.42, 0.36], [-0.16, 5.17, 0.02], [-0.32, 0.08, 4.97]]}, {"site": "V", "mean": 5.69, "tensor": [[5.98, 0.55, -0.4], [0.74, 5.84, -0.1], [0.18, -0.04, 5.25]]}, {"site": "O1", "mean": -2.56, "tensor": [[-1.92, -0.02, -0.2], [-0.05, -1.79, 0.06], [-0.2, 0.01, -3.98]]}, {"site": "O2", "mean": -2.81, "tensor": [[-3.41, 1.42, 0.14], [1.48, -3.19, -0.14], [0.12, -0.08, -1.83]]}, {"site": "O3", "mean": -2.57, "tensor": [[-2.88, -1.02, 0.11], [-1.07, -3.04, 0.13], [0.14, 0.11, -1.78]]}]}, "ground_state": {"method": "r²SCAN+U", "program": "dft", "energy_above_hull_meV_per_atom": 49, "magnetic_order": "ferromagnetic"}, "notes_on_the_results": {"notes": ["Where the gap without exact exchange is narrow or closed, as it is here, HSE06's electronic permittivity can be far off."]}, "run_times": {"this_property": ["HSE06 single point (20 atoms, 36 k-points, spin-polarised): 10 min on 16 vCPUs (Intel Xeon).", "HSE06 DFPT permittivity and Born charges with their ground state (20 atoms, 36 k-points, further k-points of its own for the field's response, spin-polarised): 11 min on 32 vCPUs (Intel Xeon).", "Together these used 8.4 vCPU-hours."]}}